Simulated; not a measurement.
{"formula": "Mg2Pd4In3", "space_group": "P-3m1", "property": "optical response and colour of a metal", "method": {"name": "r²SCAN", "program": "dft", "known_error": "In our tests on 21 metals, its reflectance near 633 nm missed the measured one by 4 percentage points in the median, but by 19 to 28 in copper, TiN and AuAl₂, and in an earlier test by 38 in VN."}, "notes": ["The spectrum is that of independent particles, without local fields or spin–orbit coupling. The free electrons' damping isn't calculated, but taken as 0.1 eV. The transitions between bands are smeared by 0.1 eV, and their lifetimes, which would smooth peaks and dips, are left out.", "A reflectance is a flat surface's at normal incidence, and the colour is that of its mirror reflection in daylight. They and ε are means over polarisations. The film is free-standing and has that mean ε, and the sunlight is AM1.5G. The sphere is far smaller than the wavelength, and a value for a range is a mean over photon energy. The dip is the lowest clear local minimum from 390 to 750 nm, and its place is only rough.", "The lowest plasmon is taken as the first energy at which ε₁ rises through zero with an ε₂ under 2, or under 5 if that zero is sharp. The strongest peak of energy loss can lie far higher. Over 8 eV ε₁ often grazes zero, so the plasmon can be many eV wide, and another zero could have counted. Its energy hasn't been tested against measurement."], "values": {"unscreened_plasma_energy_of_free_electrons_eV": 7.1, "least_unscreened_plasma_energy_over_polarisations_eV": 6.55, "polarisation_of_plasmon_and_onset": "across c", "lowest_plasmon_eV": 11.98, "interband_onset_eV": null, "reflectance_percent": {"450 nm": 50, "550 nm": 41, "633 nm": 47, "650 nm": 54}, "permittivity_at_633_nm": {"ε1": -2.8, "ε2": 5.2}, "dip_in_reflectance": {"wavelength_nm": 580, "reflectance_percent": 38}, "interband_ε2": {"0.5 eV": 38, "0.75 eV": 14, "1 eV": 7.0, "1.25 eV": 4.9, "1.5 eV": 3.0, "2 eV": 5.0, "3 eV": 9.5, "5 eV": 6.0}, "plasmonic_quality_−ε1/ε2_at_633_nm": 0.55, "colour_CIELAB": {"L*": 71, "a*": 3, "b*": -8, "C*": 8}, "sunlight_absorbed_by_an_opaque_piece_percent": 29, "daylight_through_a_10_nm_film_percent": 43, "width_of_hyperbolic_range_eV": 0.0, "absorption_of_a_small_sphere_in_water_um2_per_um3": {"400 to 700 nm": 27, "700 to 1350 nm": 3.8}, "mean_interband_ε2_from_800_to_2500_nm": 10}, "structure": {"cell": {"a": 4.572, "c": 8.676}, "sites": [["Mg", "2d", "1/3", "2/3", 0.2093], ["Pd", "2c", 0, 0, 0.3253], ["Pd", "2d", "1/3", "2/3", 0.8951], ["In", "1a", 0, 0, 0], ["In", "2d", "1/3", "2/3", 0.5815]], "relaxed_in": "r²SCAN", "starting_structure": "a calculated one from the Alexandria database"}, "ground_state": {"method": "r²SCAN", "program": "dft", "energy_above_hull_meV_per_atom": 64, "magnetic_order": "none"}, "notes_on_the_results": {"notes": ["The free electrons' plasma energy is 7.10 eV (7.4 across c and 6.5 along c). The plasmon is given for light polarised across c, where the crystal conducts best. That polarisation's ε₁ first rises through zero at 2.24 eV, but with an ε₂ of 9.4 that is too damped to count as a plasmon. The lowest zero that is sharp, or has little loss, is the plasmon at 11.98 eV. By axis, the lowest plasmons are: none under 8 eV (a zero at 2.24 eV is too damped) across c and 1.96 eV along c.", "Up to 8 eV, the mean ε₂ of the transitions between bands has a local peak of 12 at 2.6 eV. For light polarised across c, the ε₂ of the transitions between bands is already over 1 at 0.3 eV, the lowest energy that is looked at, so no onset is given. A clear window, in which it stays under 1 just above the plasmon, is looked for only where the plasmon lies under 5 eV.", "At 633 nm, by axis, ε is −4.3 + 5.4i across c and −0.01 + 4.8i along c. Depending on the polarisation, it reflects 55% across c and 30% along c, a contrast of 25 points.", "Between 0.5 and 5 eV, a small sphere of it in water absorbs with its most prominent peak at 1.88 eV, where its cross-section for each volume is 37 μm² per μm³ and ε is −2.2 + 4.0i for the polarisation that absorbs most. By 5 eV that cross-section has risen further, to 81. The sphere's plasmon needs ε₁ near −3.5 and a small ε₂.", "From 2.26 eV to 2.57 eV, ε₁ is negative for one polarisation and positive for another, and that is the widest of several such stretches. But to count as hyperbolic it has to be larger in size than ε₂ in both, and no such range is 0.05 eV wide. Within that stretch it comes nearest at 2.46 eV, where ε is −1.3 + 12i across c and 1.8 + 14i along c."]}, "run_times": {"this_property": ["r²SCAN single point with independent-particle optics (9 atoms, 450 k-points, 135 bands, k·p interpolation between the k-points): 1.9 min on 4 vCPUs (Intel Xeon)."]}}